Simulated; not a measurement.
{"formula": "LaIr4Zn8", "space_group": "I4/mmm", "property": "optical response and colour of a metal", "method": {"name": "r²SCAN", "program": "dft", "known_error": "In our tests on 21 metals, its reflectance near 633 nm missed the measured one by 4 percentage points in the median, but by 19 to 28 in copper, TiN and AuAl₂, and in an earlier test by 38 in VN."}, "notes": ["The spectrum is that of independent particles, without local fields or spin–orbit coupling. The free electrons' damping isn't calculated, but taken as 0.1 eV. The transitions between bands are smeared by 0.1 eV, and their lifetimes, which would smooth peaks and dips, are left out.", "A reflectance is a flat surface's at normal incidence, and the colour is that of its mirror reflection in daylight. They and ε are means over polarisations. The film is free-standing and has that mean ε, and the sunlight is AM1.5G. The sphere is far smaller than the wavelength, and a value for a range is a mean over photon energy. The dip is the lowest clear local minimum from 390 to 750 nm, and its place is only rough.", "r²SCAN misplaces the f levels of La, so the transitions from or to them are unreliable.", "The lowest plasmon is taken as the first energy at which ε₁ rises through zero with an ε₂ under 2, or under 5 if that zero is sharp. The strongest peak of energy loss can lie far higher. Over 8 eV ε₁ often grazes zero, so the plasmon can be many eV wide, and another zero could have counted. Its energy hasn't been tested against measurement."], "structure": {"cell": {"a": 8.589, "c": 5.581}, "sites": [["La", "2a", 0, 0, 0], ["Ir", "8f", 0.25, 0.25, 0.25], ["Zn", "8i", 0.3426, 0, 0], ["Zn", "8j", 0.2694, 0.5, 0]], "relaxed_in": "r²SCAN", "starting_structure": "a calculated one from the Alexandria database"}, "values": {"unscreened_plasma_energy_of_free_electrons_eV": 4.55, "least_unscreened_plasma_energy_over_polarisations_eV": 3.64, "polarisation_of_plasmon_and_onset": "across c", "lowest_plasmon_eV": 13.55, "interband_onset_eV": null, "reflectance_percent": {"450 nm": 44, "550 nm": 42, "633 nm": 54, "650 nm": 57}, "permittivity_at_633_nm": {"ε1": -4.5, "ε2": 8.9}, "dip_in_reflectance": {"wavelength_nm": 510, "reflectance_percent": 40}, "interband_ε2": {"0.5 eV": 96, "0.75 eV": 70, "1 eV": 37, "1.25 eV": 21, "1.5 eV": 15, "2 eV": 8.6, "3 eV": 13, "5 eV": 7.6}, "plasmonic_quality_−ε1/ε2_at_633_nm": 0.51, "colour_CIELAB": {"L*": 72, "a*": 9, "b*": 1, "C*": 9}, "sunlight_absorbed_by_an_opaque_piece_percent": 38, "daylight_through_a_10_nm_film_percent": 42, "width_of_hyperbolic_range_eV": 0.0, "absorption_of_a_small_sphere_in_water_um2_per_um3": {"400 to 700 nm": 20, "700 to 1350 nm": 5.6}, "mean_interband_ε2_from_800_to_2500_nm": 45}, "ground_state": {"method": "r²SCAN", "program": "dft", "energy_above_hull_meV_per_atom": 46, "magnetic_order": "none"}, "notes_on_the_results": {"notes": ["The free electrons' plasma energy is 4.55 eV (4.9 across c and 3.6 along c). The plasmon is given for light polarised across c, where the crystal conducts best. That polarisation's ε₁ first rises through zero at 2.37 eV, but with an ε₂ of 10 that is too damped to count as a plasmon. The lowest zero that is sharp, or has little loss, is the plasmon at 13.55 eV.", "Up to 8 eV, the mean ε₂ of the transitions between bands has a local peak of 13 at 2.9 eV. For light polarised across c, the ε₂ of the transitions between bands is already over 1 at 0.3 eV, the lowest energy that is looked at, so no onset is given. A clear window, in which it stays under 1 just above the plasmon, is looked for only where the plasmon lies under 5 eV.", "At 633 nm, by axis, ε is −6.9 + 9.2i across c and 0.21 + 8.4i along c. Depending on the polarisation, it reflects 61% across c and 39% along c, a contrast of 22 points.", "Between 0.5 and 5 eV, a small sphere of it in water absorbs with its most prominent peak at 2.21 eV, where its cross-section for each volume is 22 μm² per μm³ and ε is −2.1 + 9.5i for the polarisation that absorbs most. By 5 eV that cross-section has risen further, to 63. The sphere's plasmon needs ε₁ near −3.5 and a small ε₂.", "From 4.85 eV to 6.66 eV, ε₁ is negative for one polarisation and positive for another, and that is the widest of several such stretches. But to count as hyperbolic it has to be larger in size than ε₂ in both, and no such range is 0.05 eV wide. Within that stretch it comes nearest at 5.96 eV, where ε is −1.0 + 5.9i across c and 1.5 + 6.6i along c."]}, "run_times": {"this_property": ["r²SCAN single point with independent-particle optics (13 atoms, 320 k-points, 80-point k-mesh for the optics, 185 bands, k·p interpolation between the k-points): 1.7 min on 4 vCPUs (AMD EPYC)."]}}